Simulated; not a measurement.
{"step": "HN(CH3)2* → CH3NHCH2* + H*", "face": "Mo(110)", "about": "Part of a network of reactions for the thermal atomic layer deposition of Mo on itself. The slab was cut from the crystal at rev-vdW-DF2's lattice (a = 3.149 Å), and is 6.7 Å thick, with its lowest 50% of atoms held. In rev-vdW-DF2's tests of this slab with Cl, CO and an adatom, a finer k-mesh than the energies' moved an energy of adsorption by up to 0.03 eV (1.5%), a wider cell (where the site was the same) by 0.02 eV (0.8%), and more held layers by 0.02 eV (0.9%), where the percentages are of those energies' mean size. ", "method": "Plane-wave PAW DFT in our DFT code. rev-vdW-DF2 made the structures and vibrations, from starts that learned potentials proposed, and r²SCAN+rVV10, optB88-vdW and RPBE are single points on those structures. optB88-vdW is close kin to rev-vdW-DF2, so their agreement shows little, and RPBE has no dispersion, so it binds large fragments too weakly. A star marks what is adsorbed. Each fragment is alone in its cell on a clean face, where a film that grows is crowded and rough. Energies are electronic, with no zero-point energy unless they say so. The slab is Mo64, with its lowest 32 atoms held, in a cell of 1.12 nm² by 25 Å, with a dipole correction. Its k-mesh is 2×2 shifted for structures and 3×3 for energies, which are extrapolated from a Gaussian smearing of 0.2 eV. Each energy had a search for lower electronic states. rev-vdW-DF2's also tested for a magnet, and the other methods have spin only where it found one. Wavenumbers are with the slab held still, so by the reduced mass the stretch of a bond to one of its atoms is too low, by up to about half where that atom is much the lighter. Reactants and products are each at their lowest found, and apart, from runs that aren't among those timed here. Free molecules and solids were relaxed in rev-vdW-DF2 too, in cells and meshes of their own, and each method has one cutoff for them and the slab. Atoms count as bonded within 1.22 times the sum of their covalent radii plus 0.1 Å, and hollows of different stacking aren't told apart.", "search": "The learned potential PET-MAD began 18 scans and 40 guesses with the bonds half made, and refined the lowest, which it also tried at 24 other places. Another learned potential climbed from 32 copies of the lowest tops. DFT tried 4 of the lowest paths, and a lower one may exist. Moves between sites and conformers are taken to be faster than the step. One calculator jumped between all these structures, which is the likely cause of any warning on its trajectory's energy.", "known_errors": ["Against 15 barriers of small molecules on Ru, Rh, Ir and NiAl, derived from measurements (three are those of functionals that match molecular beams, one of them RPBE), the mean absolute error was 0.41 eV (46% of the mean size) in rev-vdW-DF2, 0.50 (55%) in r²SCAN+rVV10, 0.35 (39%) in optB88-vdW and 0.16 (18%) in RPBE. On average rev-vdW-DF2 put the 7 from the gas 0.56 eV (77%) too low, the 5 splittings on the surface 0.29 eV (31%) too low and the 3 recombinations 0.28 eV (22%) too high. In rev-vdW-DF2, 29 differences between them of over 0.2 eV (0.87 on average) were 58% off, and 86% had the right sign. So rev-vdW-DF2 missed our pass mark (0.2 eV and 25%, with differences under 50% off and 85% right in sign). RPBE met it. Trends between faces are barely tested. No measured case had a halogen, a precursor or a large ligand, or was on Mo or a silicide.", "A random 162 steps were searched again on PET-MAD alone, about three times as hard and from another seed. In rev-vdW-DF2 its top was over 0.1 eV lower (about 14% of a typical barrier) in 24, and that much higher in 11. Only 10 of the lower ones were converged saddles that lead to the products, and those were at most 0.5 eV lower.", "As a test of the program alone, VASP made r²SCAN+rVV10 single points on the same structures for 1099 steps of smaller fragments without spin. Its barriers differed from our DFT code's by a mean 0.004 eV (0.6% of their mean size), and by at most 0.03."], "outcome": "The top is a saddle that was converged on DFT's forces, with a negative curvature along its mode. DFT relaxations from its two sides gave the structures before and after it. Those could stop at 0.05 eV/Å, so either may be a shelf and no true minimum.", "top_above_the_reactants_eV": {"rev-vdW-DF2": 0.61, "r²SCAN+rVV10": 0.64, "optB88-vdW": 0.7, "RPBE": 0.78, "range": "0.17 eV, 25% of their mean size (0.09 eV without RPBE)"}, "top_above_the_free_molecule_eV": {"rev-vdW-DF2": -0.7, "r²SCAN+rVV10": -0.8, "optB88-vdW": -0.65, "RPBE": 0.3, "range": "1.10 eV, 180% of their mean size (0.15 eV without RPBE)", "signs": "differ, but only by RPBE's"}, "reaction_energy_eV": {"rev-vdW-DF2": -0.66, "r²SCAN+rVV10": -0.76, "optB88-vdW": -0.55, "RPBE": -0.39, "range": "0.37 eV, 63% of their mean size (0.21 eV without RPBE)", "signs": "agree"}, "rates": {"about": "By transition-state theory, at kT/h over the highest in free energy of the top and the two sides, with no tunnelling, diffusion or count of equivalent paths. Where two fragments meet, a constant is per site, and is to be multiplied by both coverages. The adsorbate's atoms vibrate harmonically on a rigid slab, with imaginary modes and those under 50 cm⁻¹ raised to that, which understates the entropy of what is loosely bound.", "°C": [200, 300, 400], "forward": {"rev-vdW-DF2_zero_point_change_to_the_top_eV": -0.17, "rev-vdW-DF2_prefactor_over_the_top_at_300_°C_per_s": "1.6e+12", "log10_rate_constant_per_s": {"rev-vdW-DF2": [7.4, 8.3, 8.9], "r²SCAN+rVV10": [7.1, 8.1, 8.7], "optB88-vdW": [6.5, 7.6, 8.3], "RPBE": [5.7, 6.9, 7.7], "range": [1.7, 1.4, 1.2], "range_without_RPBE": [0.9, 0.7, 0.6]}}, "backward": {"rev-vdW-DF2_zero_point_change_to_the_top_eV": 0.02, "rev-vdW-DF2_prefactor_over_the_top_at_300_°C_per_s": "1.0e+13", "log10_rate_constant_per_s": {"rev-vdW-DF2": [-0.7, 1.7, 3.4], "r²SCAN+rVV10": [-2.1, 0.5, 2.4], "optB88-vdW": [-0.6, 1.9, 3.5], "RPBE": [0.4, 2.6, 4.2], "range": [2.5, 2.1, 1.8], "range_without_RPBE": [1.5, 1.4, 1.1]}}, "from_the_gas": {"about": "Of an ideal gas that is trapped at every collision, and then either leaves or takes this step, on 15 sites a nm².", "collisions_per_site_and_s_at_10_Pa": [12000.0, 11000.0, 10000.0], "log10_chance_per_collision": {"rev-vdW-DF2": [0.0, 0.0, 0.0], "r²SCAN+rVV10": [0.0, 0.0, 0.0], "optB88-vdW": [0.0, 0.0, 0.0], "RPBE": [-6.8, -6.4, -6.0], "range": [6.8, 6.4, 6.0], "range_without_RPBE": [0.0, 0.0, 0.0]}}}, "in_rev-vdW-DF2": {"apart": {"HN(CH3)2*": "N to 1 Mo", "CH3NHCH2*": "C to 2 Mo; N to 1 Mo", "H*": "H to 3 Mo"}, "along_the_path": {"before": {"eV_against_the_top_on_the_structures_mesh": -0.59, "parting_C7–H10_Å": 1.1, "bonded": "N to 1 Mo"}, "top": {"eV_against_the_top_on_the_structures_mesh": 0.0, "parting_C7–H10_Å": 1.51, "bonded": "N to 1 Mo; C to 1 Mo; H to 2 Mo"}, "after": {"eV_against_the_top_on_the_structures_mesh": -1.23, "parting_C7–H10_Å": 3.23, "bonded": "N to 1 Mo; C to 3 Mo; H to 3 Mo"}}, "at_the_top": {"bonds_to_the_slab_Å": {"N5–Mo(s)": [2.28], "C7–Mo(s)": [2.38], "H10–Mo(s)": [1.83, 2.15]}, "own_bonds_Å": {"C1–N5": 1.48, "N5–C7": 1.47}, "bader_charge_e": -0.33, "bader_charges_e": {"C1": 0.3, "N5": -1.02, "C7": 0.08}, "work_function_eV": {"clean": 4.84, "with_it": 4.04}, "d_band_centre_of_the_bonded_atoms_when_clean_eV": -0.21, "largest_move_of_a_slab_atom_Å": 0.12, "wavenumbers_cm-1": "1048i 60 111 160 205 245 311 334 481 614 721 873 932 1014 1048 1096 1153 1213 1376 1383 1402 1430 1435 1605 2915 2917 2969 2995 3020 3277", "structure_Å": "C1 0.00 0.00 3.31; H2 -0.24 1.05 3.07; H3 1.09 -0.13 3.24; H4 -0.35 -0.24 4.33; N5 -0.65 -0.88 2.31; H6 -0.35 -1.85 2.48; C7 -2.12 -0.84 2.37; H8 -2.53 -1.41 3.22; H9 -2.45 0.20 2.45; H10 -2.54 -1.97 1.46; Mo(s) -0.07 -0.77 0.11; Mo(s) -2.87 -0.78 0.11; Mo(s) -1.92 -3.38 -0.03"}}, "notes": ["No barrier was sought between the gas and its adsorbed state."], "run_times": ["a search for a fragment's poses with the learned potential PET-MAD (74 atoms): 162 s on 16 vCPUs (AMD EPYC).", "a search for a step's saddles with the learned potential PET-MAD (74 atoms): 892 s on 16 vCPUs (Intel Xeon).", "rev-vdW-DF2 search for a saddle and its ends in our DFT code, with the learned potential PET-MAD choosing the steps, 2 runs (74 atoms): 591 to 2,254 s each on 16 vCPUs (AMD EPYC, Intel Xeon).", "rev-vdW-DF2 relaxation of a slab in our DFT code (64 atoms): 29 s on 16 vCPUs (AMD EPYC).", "rev-vdW-DF2 single point on a slab in our DFT code, with a search for lower electronic states, 3 runs (64 to 74 atoms): 20 to 496 s each on 16 vCPUs (AMD EPYC).", "r²SCAN+rVV10 single point on a slab in our DFT code, with a search for lower electronic states, 2 runs (64 to 74 atoms): 151 to 166 s each on 16 vCPUs (AMD EPYC).", "optB88-vdW single point on a slab in our DFT code, with a search for lower electronic states, 2 runs (64 to 74 atoms): 41 to 132 s each on 16 vCPUs (AMD EPYC, Intel Xeon).", "RPBE single point on a slab in our DFT code, with a search for lower electronic states, 2 runs (64 to 74 atoms): 43 to 45 s each on 16 vCPUs (AMD EPYC).", "searches for saddles and their ends with a learned potential, and not DFT (74 atoms): 26 s on one shared H100.", "rev-vdW-DF2 force constants of an adsorbate by finite differences in our DFT code, 2 runs (74 atoms): 496 to 937 s each on 16 vCPUs (Intel Xeon)."]}